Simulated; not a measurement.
{"formula": "TiMo4", "space_group": "R-3m", "property": "plasma frequency and Fermi velocity", "method": {"name": "r²SCAN", "program": "The DFT code and BoltzTraP2 26.3.1", "known_error": "In our tests on 28 metals, its plasma frequencies missed the measured ones by 13% in the median and were mostly too high, most of all in the magnets Fe and FeSn, at 1.7 and 2.6 times the measured."}, "notes": ["BoltzTraP2 interpolated the bands from 2000 irreducible k-points. The sums over the Fermi surface are at 300 K, without spin–orbit coupling. The plasma frequency is Drude's, unscreened. All electrons are taken to have one mean free path λ, which isn't calculated. Correlations that make electrons heavier are left out."], "values": {"plasma_frequency_eV": 5.69, "rms_fermi_velocity_1e5_m_per_s": 6.52, "resistivity_times_mean_free_path_1e-16_ohm_m2": 10.6, "lowest_plasma_frequency_eV": 4.75, "highest_plasma_frequency_eV": 6.1, "resistivity_times_mean_free_path_along_best_axis_1e-16_ohm_m2": 9.36, "resistivity_times_mean_free_path_along_worst_axis_1e-16_ohm_m2": 14.2}, "structure": {"cell": {"a": 4.44, "c": 13.709}, "sites": [["Ti", "3a", 0, 0, 0], ["Mo", "6c", 0, 0, 0.2041], ["Mo", "6c", 0, 0, 0.4018]], "relaxed_in": "r²SCAN", "starting_structure": "a calculated one from the Open Quantum Materials Database"}, "ground_state": {"method": "r²SCAN", "program": "dft", "energy_above_hull_meV_per_atom": 0, "magnetic_order": "none"}, "notes_on_the_results": {"notes": ["The plasma frequency is 6.10 eV in the ab plane and 4.75 along c, with a root mean square of 5.69.", "The resistivity times λ is 9.36 × 10⁻¹⁶ Ω m² in the ab plane and 14.2 along c, with a harmonic mean of 10.6."]}, "run_times": {"this_property": ["r²SCAN single point with band energies, 5 runs (5 atoms, 675 k-points): from 8 s (bands at 146 k-points) to 16 s (bands at 280 k-points) on 4 vCPUs (AMD EPYC), summing to 62 s.", "r²SCAN single point with band energies, 2 runs (5 atoms, 675 k-points): 8 s (bands at 786 k-points) and 12 s (bands at 2,000 k-points) on 16 vCPUs (AMD EPYC).", "BoltzTraP2, band interpolation and Boltzmann transport, 4 runs (5 atoms, 4 bands): from 8 s (146 irreducible k-points) to 26 s (2,000 irreducible k-points) on 4 vCPUs (AMD EPYC), summing to 53 s.", "Together these used 13 vCPU-minutes."]}}